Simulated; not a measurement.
{"formula": "CaY2O4", "space_group": "Cmcm", "property": "point defect", "of": {"defect": "N on O's site", "site": ["O", "4a", 0, 0, 0]}, "method": {"name": "r²SCAN supercell at one k-point, searched from several starting structures in PBEsol, relaxed in VASP, given its energies by single points in our DFT code, corrected for its size, and set against HSE06's band edges", "program": "VASP 6.6.1 for the supercells' structures, with our DFT code for their energies, our DFT code for the band edges and the permittivity, and pydefect 0.10.1 for the correction", "known_error": "Twenty-four acceptors' levels were 0.26 eV from measured ones on average, and mostly too deep; formation energies were 0.5 eV off for Schottky and Frenkel pairs, nearly all in halides, and a like calculation of neutral oxygen vacancies was 0.8 eV off. All those tests but the oxygen vacancies' had VASP's energies for the supercells, and not our DFT code's. The cells weren't relaxed again in our DFT code, which would usually change the energies only slightly. A capture's relaxation and emission peak are more sensitive to that."}, "notes": ["Charges from +1 to −1 were calculated, in a supercell of 70 atoms whose images lie 9.9 Å apart. There, at one mean-value k-point, away from Γ, VASP relaxed twelve defect structures with PBEsol, and then, with r²SCAN, the best at each charge that the defect held. A relaxation stops, often at its first step in the second functional, once it is predicted to gain under 4 meV more in the first or 8 meV in the second, and that gain is counted. One that runs out of steps may have up to 50 meV left. The size correction (after Kumagai and Oba) uses a static permittivity of 17 to 45 by axis. Of three sites it is on the one that is lowest at a charge of −1, by 0.39 and 0.81 eV in PBEsol. Its other charges were started only there, and on another site its levels may differ.", "Each charge's spin was chosen at a k-point that splits degenerate levels, and in PBEsol unless another came close there, so a higher one may be the true one. Only the nearest neighbours are listed, so longer bonds may be left out. HSE06 often makes so wide a gap too narrow, by a few tenths of an eV or, in the widest, by over 2 eV, so levels may lie further from one edge or both than is given, and one just inside the true gap may be missed. The edges' error also passes into the formation energies of charged states, and of those with a shallow or localised carrier.", "The remaining notes are on the crystal's structure and ground state.", "The gap in r²SCAN is typically 20 to 30% too narrow, by our tests."], "caution": "Some of these results are doubtful; see the notes after them.", "values": {"host_band_gap_eV": 4.72, "stable_charges": [1, 0, -1], "transition_levels": [{"charges": "+1/0", "above_valence_band_eV": null, "below_conduction_band_eV": null}, {"charges": "0/-1", "above_valence_band_eV": 2.03, "below_conduction_band_eV": 2.69}], "formation_energy_with_fermi_level_at_valence_band_top_eV": {"+1": null, "0": 1.96, "-1": 3.99}, "formation_energy_with_fermi_level_in_mid_gap_eV": 1.63, "growth_for_these_energies": {"favours_the_defect": "most", "chemical_potentials_from_elements_at_0_K_eV": {"N": -1.03, "O": -4.53}, "in_equilibrium_with": ["the phases into which the crystal would decompose, in its place", "N₂ gas at 1000 K and 1 bar", "solid Y₂O₃ from the Materials Project", "solid YN from the Materials Project"]}, "unpaired_electrons": {"+1": null, "0": 1, "-1": 0}, "capture_of_a_carrier": {"charge_before": 0, "captures": "electron", "zero_phonon_line_eV": 2.69, "relaxation_energy_eV": null, "mean_phonon_energy_meV": null, "huang_rhys_factor": null, "classical_barrier_to_nonradiative_capture_eV": null, "emission_peak_if_radiative_eV": null, "emission_width_at_300_K_eV": null}}, "structure": {"cell": {"a": 3.299, "b": 10.991, "c": 10.884}, "sites": [["Ca", "4c", 0, 0.1122, 0.25], ["Y", "8f", 0, 0.3677, 0.0745], ["O", "4a", 0, 0, 0], ["O", "4c", 0, 0.4673, 0.25], ["O", "8f", 0, 0.2673, 0.6133]], "relaxed_in": "r²SCAN", "starting_structure": "a calculated one from the Materials Project"}, "ground_state": {"method": "r²SCAN", "program": "our DFT code", "energy_above_hull_meV_per_atom": 74, "magnetic_order": "none"}, "notes_on_the_results": {"notes": ["Aligned by the mean electrostatic potential, HSE06's valence-band top lies 0.74 eV below r²SCAN's, and its conduction-band bottom 0.28 eV above r²SCAN's, whose gap is 3.70 eV with the supercell's settings. Unless it is said below, a deep level stays put while those edges move, so its depth changes by that edge's shift.", "The formation energies and levels are from single points in our DFT code with r²SCAN, at the same k-point, on the structures that VASP relaxed: the perfect cell's and the defect's at charges of +1, 0 and −1. The elements' energies are our DFT code's too, as the chemical potentials are. The structures, the spins, the orbitals that decide which states count and the relaxation that follows a capture are VASP's. So are r²SCAN's own gap and band edges above.", "At a charge of −1, it has 4 Y at 2.31 Å, where O had 4 Y at 2.34 Å. At a charge of 0, with one unpaired electron and 71% of the atoms' spin on one N, it has 4 Y at 2.38 Å, where O had 4 Y at 2.34 Å. At a charge of +1, with two unpaired electrons and 70% of the atoms' spin on one N, it has 4 Y at 2.46 Å, where O had 4 Y at 2.34 Å.", "These energies put the crystal 74 meV per atom above its competing phases of other formulas, so it is taken as level with them, which narrows the chemical potentials' range or fixes them.", "At a charge of 0 the defect can capture an electron from the conduction-band bottom, which frees 2.69 eV. The energy that the atoms then give to phonons is too sensitive to the small forces that were left on the initial structure, so it isn't given, and nor is what follows from it. Any error in HSE06's gap passes into these energies.", "N₂ and O₂ are taken as no richer than at 1000 K and 1 bar, and all else is at 0 K. With the Fermi level less than 0.73 eV below the conduction-band bottom its energy is below zero, so it would form until it had pushed the Fermi level back. No growth is in equilibrium with so unstable a crystal. Its own atoms' chemical potentials are on average 0.07 eV higher than those that are used, and one element's may be many times that, which would shift the formation energies, but not the levels.", "With two or more holes, this defect may have a lower structure than the search found, since the atoms around it can then bond or move in more ways than were tried. So the values that this is likeliest to change aren't given, and the others are for the structures that were found.", "The remaining notes are on the crystal's structure and ground state.", "Another structure of this formula, one from the Materials Project in space group Fd-3m, lies 17 meV per atom below the crystal."]}, "run_times": {"this_property": ["Our DFT code, r²SCAN single point (14 atoms, 81 k-points): 7 s on 4 vCPUs (AMD EPYC).", "Our DFT code, HSE06 single point (14 atoms, 24 k-points): 10 s on 16 vCPUs (AMD EPYC).", "Our DFT code, r²SCAN single point with band energies (14 atoms, 96 k-points, bands at 4 k-points): 7 s on 4 vCPUs (AMD EPYC).", "Our DFT code, r²SCAN DFPT Γ-point phonons, permittivity and Born charges with their ground state (14 atoms, 81 k-points, further k-points of its own for the field's response): 35 s on 16 vCPUs (AMD EPYC).", "pydefect, finite-size charge corrections, 13 runs: 2 to 3 s each on 4 vCPUs (AMD EPYC), summing to 33 s.", "Our DFT code, r²SCAN single point, 4 runs (70 atoms, 1 k-point): from 19 s to 74 s (spin-polarised, charged cell) on 4 vCPUs (Intel Xeon), summing to 3.1 min.", "Its runs, timed or not, include those on the perfect crystal, and any on an element, but not those behind its hull of competing phases."]}}